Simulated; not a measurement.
{"formula": "Ru2NbAl", "space_group": "P4/mmm", "property": "Bader charges", "method": {"name": "r²SCAN, with Bader's analysis of the density", "program": "our DFT code", "known_error": "In our tests on over 100 crystals, our DFT code's and VASP's mean charges of an element differed by 0.01 e in the median, and by about 0.3 e at most, in perchlorates, where our DFT code's match a calculation with all the electrons."}, "notes": ["A Bader charge is not an oxidation state: in a salt it's usually smaller, and in an alloy it also counts how the atoms share the space.", "Our own script averages the atoms' charges, and gives any maximum of the density on a bond between two like atoms of a non-metal or metalloid to those atoms.", "Electrons between the atoms, as in an electride, count as an atom's unless the density has a maximum there."], "structure": {"cell": {"a": 4.307, "c": 3.134}, "sites": [["Ru", "2e", 0, 0.5, 0.5], ["Nb", "1a", 0, 0, 0], ["Al", "1c", 0.5, 0.5, 0]], "relaxed_in": "r²SCAN", "starting_structure": "a calculated one from the Open Quantum Materials Database"}, "values": {"mean_charges_e": {"Ru": -1.6, "Nb": 1.31, "Al": 1.9}, "mean_basin_volumes_Å3": {"Ru": 20.1, "Nb": 12.2, "Al": 5.8}}, "ground_state": {"method": "r²SCAN", "program": "our DFT code", "energy_above_hull_meV_per_atom": 77, "magnetic_order": "none"}, "notes_on_the_results": {"notes": ["The remaining notes are on the crystal's structure and ground state.", "The crystal lies 77 meV per atom above another structure of this formula, a measured one (COD 1523383) in space group Fm-3m."]}, "run_times": {"this_property": ["Our DFT code, r²SCAN single point with Bader charges (4 atoms, 3,630 k-points): 18 s on 4 vCPUs (Intel Xeon)."]}}